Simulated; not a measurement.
{"formula": "Sr8AuSb5", "space_group": "I-4", "property": "electric field gradients and quadrupole couplings", "method": {"name": "r²SCAN+rVV10", "program": "dft", "known_error": "These runs use's own PAW data, which differ from the ground state's."}, "notes": ["The gradients are for atoms at rest. Vzz is the tensor's principal value of largest size. A coupling is the size of eQVzz/h, for the isotope's tabulated quadrupole moment Q (Stone, IAEA, INDC(NDS)-0833, 2021). A site's number counts its element's sites in the structure's order.", "Spin–orbit coupling is left out, which can move the gradients at and beside Au and Sb. In our tests it moved some heavy elements' by next to nothing, and Bi's in Bi₂Se₃ by over half.", "The remaining notes are on the crystal's structure and ground state.", "Without spin–orbit coupling, a narrow gap in r²SCAN+rVV10 of a compound of Sb, Te, Hg or Tl can be too wide as well as too narrow.", "With spin–orbit coupling a gap in r²SCAN+rVV10 is usually too narrow, so it needn't be nearer the real one than the gap without."], "caution": "Some of these results are doubtful; see the notes after them.", "structure": {"cell": {"a": 9.911, "c": 9.913}, "sites": [["Sr", "8g", 0.0721, 0.328, 0.9507], ["Sr", "8g", 0.0756, 0.1824, 0.3136], ["Au", "2a", 0, 0, 0], ["Sb", "2c", 0, 0.5, 0.25], ["Sb", "8g", 0.1309, 0.2505, 0.6319]], "relaxed_in": "r²SCAN+rVV10", "starting_structure": "a guess, made by putting other elements into another crystal's structure, and relaxing or resizing it with learned potentials"}, "values": {"sites": {"Sr1": {"Vzz_1e21_V_per_m2": 5.43, "asymmetry": 0.56, "isotope": "87Sr", "quadrupole_coupling_size_MHz": 40.0, "highest_NQR_line_MHz": 6.5}, "Sr2": {"Vzz_1e21_V_per_m2": 3.79, "asymmetry": 0.42, "isotope": "87Sr", "quadrupole_coupling_size_MHz": 28.0, "highest_NQR_line_MHz": 4.59}, "Au": {"Vzz_1e21_V_per_m2": -3.26, "asymmetry": 0.0, "Vzz_axis": "along c", "isotope": "197Au", "quadrupole_coupling_size_MHz": 43.1, "highest_NQR_line_MHz": 21.6}, "Sb1": {"Vzz_1e21_V_per_m2": 5.94, "asymmetry": 0.0, "isotope": "121Sb", "quadrupole_coupling_size_MHz": 78.0, "highest_NQR_line_MHz": 23.4}, "Sb2": {"Vzz_1e21_V_per_m2": 9.23, "asymmetry": 0.83, "isotope": "121Sb", "quadrupole_coupling_size_MHz": 121, "highest_NQR_line_MHz": 33.0}}}, "ground_state": {"method": "r²SCAN+rVV10", "program": "dft", "energy_above_hull_meV_per_atom": 0, "magnetic_order": "none"}, "notes_on_the_results": {"notes": ["By Löwdin's projections in the DFT code, Au's d orbitals hold 9.80 electrons, and dxy + dx²−y² − (dxz + dyz)/2 − dz² is −0.01, with z along the axis of Vzz. These counts move charge from anions to cations, so they compare only between sites with like neighbours, and to about 0.03 electron. A positive imbalance makes Vzz more positive, but uneven p orbitals, which aren't counted, often outweigh it.", "The gradient at Au is less sure than the known error says. Those of linear gold(I) were 11 to 38% too small, and those of square-planar gold(III) up to 1.9 mm/s off, most of all where the measured one is near zero.", "Where the asymmetry is near 1, Vzz's sign and axis say little."]}, "run_times": {"this_property": ["r²SCAN+rVV10 single point with electric field gradients (14 atoms, 96 k-points): 38 s on 4 vCPUs (Intel Xeon).", "r²SCAN+rVV10 single point (14 atoms, 96 k-points): 18 s on 16 vCPUs (AMD EPYC).", "Together these used 7.3 vCPU-minutes."]}}